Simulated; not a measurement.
{"formula": "Mg4PtAu", "space_group": "P4/mmm", "property": "plasma frequency and Fermi velocity", "method": {"name": "r²SCAN", "program": "The DFT code and BoltzTraP2 26.3.1", "known_error": "In our tests on 28 metals, its plasma frequencies missed the measured ones by 13% in the median and were mostly too high, most of all in the magnets Fe and FeSn, at 1.7 and 2.6 times the measured."}, "notes": ["BoltzTraP2 interpolated the bands from 396 irreducible k-points. The sums over the Fermi surface are at 300 K, without spin–orbit coupling. The plasma frequency is Drude's, unscreened. All electrons are taken to have one mean free path λ, which isn't calculated. Correlations that make electrons heavier are left out."], "values": {"plasma_frequency_eV": 6.27, "rms_fermi_velocity_1e5_m_per_s": 9.44, "resistivity_times_mean_free_path_1e-16_ohm_m2": 12.9, "lowest_plasma_frequency_eV": 6.25, "highest_plasma_frequency_eV": 6.28, "resistivity_times_mean_free_path_along_best_axis_1e-16_ohm_m2": 12.6, "resistivity_times_mean_free_path_along_worst_axis_1e-16_ohm_m2": 13.3}, "structure": {"cell": {"a": 4.445, "c": 6.363}, "sites": [["Mg", "4i", 0, 0.5, 0.2403], ["Pt", "1a", 0, 0, 0], ["Au", "1d", 0.5, 0.5, 0.5]], "relaxed_in": "r²SCAN", "starting_structure": "a calculated one from the Alexandria database"}, "ground_state": {"method": "r²SCAN", "program": "dft", "energy_above_hull_meV_per_atom": 73, "magnetic_order": "none"}, "notes_on_the_results": {"notes": ["The plasma frequency is 6.28 eV in the ab plane and 6.25 along c, with a root mean square of 6.27. On their own k-mesh, these sums have 0.35 states per eV and atom at the Fermi level.", "The resistivity times λ is 12.6 × 10⁻¹⁶ Ω m² in the ab plane and 13.3 along c, with a harmonic mean of 12.9."]}, "run_times": {"this_property": ["r²SCAN single point with band energies, 2 runs (6 atoms, 384 k-points): 16 s (bands at 72 k-points) and 18 s (bands at 168 k-points) on 4 vCPUs (AMD EPYC).", "r²SCAN single point with band energies, 3 runs (6 atoms, 384 k-points): from 6 s to 10 s (both of those: bands at 320 k-points) on 16 vCPUs (AMD EPYC), summing to 23 s.", "BoltzTraP2, band interpolation and Boltzmann transport, 3 runs (6 atoms, 6 bands): from 10 s (72 irreducible k-points) to 12 s (396 irreducible k-points) on 4 vCPUs (Intel Xeon), summing to 32 s.", "Together these used 11 vCPU-minutes."]}}